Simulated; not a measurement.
{"material": "amorphous Al₄₀Hf₃₁Nb₂₉ oxide", "family": "amorphous high-κ oxides", "design": {"base": "Hf", "second": "Nb", "second_percent": 29, "third": "Al", "third_percent": 40, "fourth": null, "fourth_percent": 0, "nitrogen": 0}, "nominal_atomic_percent": {"Al": 13.58, "Hf": 10.53, "Nb": 9.85, "O": 66.04}, "method": "One cell of this glass, which learned potentials quenched from the melt and DFT then relaxed. One cell's values scatter about the glass's. Springs kept the hot anions from pairing. So fast a quench leaves more disorder than a real glass has, and the composition may really crystallise or unmix. VASP then calculated the cells in r²SCAN+rVV10 at one k-point, without spin. A learned potential proposes how the ions follow a strain or a field, and directions in which it slides are pinned. That can leave one cell's modulus a fifth too high. The moduli are Voigt's averages, an upper bound. Neighbours are counted within 1.32 times the cation's usual distance to its three nearest anions, and their means are over the cations. The mean bond length averages each kind of bond's median. The formation energy is from the elements' crystals and molecules, with no correction. The electrons' responses are plain r²SCAN's. The spectrum is of independent electrons on a finer mesh, with the empty bands raised by HSE06's shift. Tauc's line is fitted where α is 30,000 to 200,000 per cm, and no gap is given where it ends well below the cells' lowest transitions. The index is at 633 nm, from ε∞ in a finite field, with that spectrum's dispersion.", "check_against_measurements": {"summary": "Against measurements on dense films and bulk glasses of oxides and oxynitrides, this method's mean error, and its root-mean-square error in a change, were: density 1% low and 5% (45 cases); Young's modulus 18% low and 21% (29 cases); index 1% high and 3% (34 cases); dielectric constant κ 3% low and 37% (76 cases); Tauc gap 13% low and 23% (31 cases, and 1 with no value). Over amorphous materials of all sorts, they were 1% high and 2% for 50 bond lengths, and 1% high and 13% for 53 coordination numbers. No formation energy or thermal conductivity was compared.", "properties": {"density": {"bar": "met", "least_change_taken_as_resolved": "12%"}, "Young's modulus": {"bar": "missed, with an error in a change of 21% (23% among films), against a bar of 11% and 64% for predicting no change", "least_change_taken_as_resolved": "26%"}, "refractive index": {"bar": "missed, with an error in a change of 4.1% among films, against a bar of 3.5% and 19% for predicting no change", "least_change_taken_as_resolved": "7%"}, "dielectric constant κ": {"bar": "missed, with an error in a change of 37% (45% among films), against a bar of 15% and 90% for predicting no change", "least_change_taken_as_resolved": "57%"}, "Tauc gap": {"bar": "missed, with an error in a change of 23%, against a bar of 9% and 39% for predicting no change", "least_change_taken_as_resolved": "26%"}, "mean bond length": {"bar": "missed, with an error in a change of 2.7% among films, against a bar of 2% and 22% for predicting no change", "least_change_taken_as_resolved": "4%"}, "mean coordination number": {"bar": "missed, with an error in a change of 13% (15% among films), against a bar of 10% and 69% for predicting no change", "least_change_taken_as_resolved": "17%"}}}, "atoms_in_the_cell": {"Al": 14, "Hf": 11, "Nb": 10, "O": 68}, "density_g_per_cm3": 5.633, "youngs_modulus_gpa": 114.256, "mean_coordination": 5.457, "mean_bond_length_angstrom": 1.967, "formation_energy_ev_per_atom": -3.241, "static_dielectric_constant": 14.202, "refractive_index": 1.97, "tauc_gap_ev": 4.511, "bulk_modulus_gpa": 87.219, "shear_modulus_gpa": 44.573, "electronic_dielectric_constant": 3.753, "hse06_gap_between_levels_at_gamma_ev": 4.148, "failures": [], "structure_from_the_learned_potential": {"cubic_cell_side_angstrom": 10.884, "positions_angstrom": {"Al": [[7.746, 2.834, 9.207], [4.859, 3.399, 3.993], [6.361, 8.478, 8.807], [4.908, 10.141, 3.009], [7.891, 3.697, 3.523], [2.368, 7.762, 9.907], [3.745, 2.537, 0.07], [0.87, 3.53, 5.074], [5.325, 5.629, 2.684], [9.99, 8.305, 10.148], [9.363, 1.267, 5.443], [4.344, 7.978, 0.824], [9.36, 2.394, 1.034], [6.691, 9.422, 0.473]], "Hf": [[6.438, 9.833, 5.977], [9.784, 9.203, 5.257], [8.162, 5.552, 8.351], [5.059, 6.511, 6.191], [0.787, 6.646, 6.352], [8.735, 10.388, 8.211], [2.158, 1.287, 2.969], [1.458, 9.211, 2.111], [1.262, 10.056, 7.606], [2.978, 4.177, 7.935], [2.623, 6.33, 3.658]], "Nb": [[0.152, 5.51, 9.292], [6.777, 2.441, 6.443], [4.778, 0.693, 8.458], [10.792, 2.289, 9.089], [3.373, 1.544, 5.916], [0.991, 4.039, 1.57], [5.306, 5.458, 9.993], [7.983, 6.694, 4.816], [9.423, 10.033, 2.216], [6.668, 1.616, 1.368]], "O": [[5.102, 9.58, 4.633], [2.659, 8.603, 0.575], [6.578, 6.716, 9.019], [0.738, 8.656, 6.196], [9.77, 7.092, 5.359], [3.927, 1.017, 10.036], [2.36, 8.844, 8.59], [7.925, 2.584, 0.027], [7.991, 9.074, 1.642], [3.812, 6.73, 10.226], [3.932, 1.924, 4.045], [7.767, 8.575, 4.535], [10.448, 9.491, 8.842], [9.212, 0.037, 4.111], [3.211, 10.509, 2.545], [3.898, 4.719, 3.472], [5.956, 6.404, 4.295], [9.537, 4.11, 9.321], [10.068, 3.934, 1.651], [9.036, 1.518, 8.75], [1.788, 5.97, 8.056], [3.863, 3.959, 9.859], [9.167, 0.615, 1.159], [2.457, 2.546, 1.269], [1.007, 3.69, 8.395], [5.349, 0.915, 6.227], [6.223, 4.014, 3.087], [0.667, 0.182, 2.356], [0.684, 7.246, 10.028], [7.873, 3.589, 7.461], [2.429, 3.302, 6.026], [7.825, 0.685, 6.428], [3.818, 2.334, 7.751], [1.941, 0.743, 5.091], [10.192, 5.829, 7.483], [5.409, 3.5, 5.674], [6.053, 0.628, 2.831], [8.008, 9.089, 9.733], [4.602, 5.348, 7.762], [10.561, 9.022, 0.829], [8.262, 9.017, 6.873], [6.291, 1.947, 8.46], [8.213, 2.422, 2.427], [8.495, 5.321, 3.681], [10.485, 2.572, 5.689], [3.29, 0.001, 7.271], [1.025, 5.307, 4.933], [5.456, 8.641, 10.312], [6.812, 4.378, 9.486], [6.218, 10.232, 8.192], [6.538, 0.263, 0.124], [1.33, 5.679, 2.256], [5.193, 2.649, 1.001], [5.618, 8.207, 7.038], [10.544, 8.875, 3.384], [2.097, 8.175, 3.6], [5.778, 5.61, 0.871], [1.041, 0.982, 8.538], [5.416, 9.069, 1.749], [7.334, 6.07, 6.487], [9.308, 6.643, 9.71], [0.017, 2.214, 0.018], [3.161, 6.638, 5.667], [7.954, 2.639, 4.953], [10.211, 10.806, 6.565], [1.201, 4.713, 10.676], [1.174, 3.062, 3.39], [4.085, 6.863, 2.248]]}}, "structure_relaxed_by_dft": {"cubic_cell_side_angstrom": 10.871, "positions_angstrom": {"Al": [[7.747, 2.831, 9.192], [4.858, 3.393, 3.976], [6.37, 8.471, 8.795], [4.895, 10.117, 3.013], [7.894, 3.697, 3.511], [2.366, 7.753, 9.889], [3.735, 2.55, 0.079], [0.869, 3.531, 5.082], [5.321, 5.623, 2.668], [9.95, 8.306, 10.127], [9.348, 1.275, 5.435], [4.336, 7.958, 0.814], [9.345, 2.379, 1.036], [6.672, 9.407, 0.483]], "Hf": [[6.431, 9.819, 5.962], [9.783, 9.204, 5.248], [8.164, 5.539, 8.329], [5.069, 6.503, 6.185], [0.783, 6.646, 6.345], [8.731, 10.387, 8.192], [2.149, 1.283, 2.976], [1.459, 9.206, 2.108], [1.263, 10.052, 7.593], [2.981, 4.178, 7.919], [2.628, 6.322, 3.654]], "Nb": [[0.158, 5.525, 9.287], [6.766, 2.439, 6.436], [4.78, 0.688, 8.462], [10.779, 2.302, 9.084], [3.372, 1.536, 5.917], [0.978, 4.028, 1.582], [5.31, 5.456, 9.969], [7.982, 6.697, 4.799], [9.408, 10.008, 2.201], [6.658, 1.609, 1.371]], "O": [[5.074, 9.553, 4.636], [2.654, 8.595, 0.57], [6.589, 6.709, 9.005], [0.736, 8.657, 6.188], [9.764, 7.09, 5.359], [3.915, 1.033, 10.029], [2.364, 8.839, 8.573], [7.906, 2.572, 0.028], [7.975, 9.036, 1.63], [3.801, 6.72, 10.214], [3.93, 1.917, 4.048], [7.751, 8.576, 4.505], [10.443, 9.478, 8.818], [9.206, 0.042, 4.109], [3.199, 10.492, 2.55], [3.887, 4.698, 3.44], [5.947, 6.39, 4.287], [9.521, 4.088, 9.315], [10.041, 3.915, 1.671], [9.026, 1.514, 8.745], [1.786, 5.98, 8.054], [3.853, 3.96, 9.848], [9.13, 0.605, 1.148], [2.447, 2.547, 1.279], [1.02, 3.696, 8.396], [5.35, 0.906, 6.225], [6.225, 4.012, 3.078], [0.649, 0.188, 2.357], [0.676, 7.259, 10.016], [7.879, 3.582, 7.445], [2.426, 3.302, 6.027], [7.818, 0.685, 6.412], [3.833, 2.331, 7.74], [1.928, 0.739, 5.098], [10.172, 5.818, 7.474], [5.404, 3.507, 5.66], [6.042, 0.614, 2.836], [8.026, 9.065, 9.717], [4.608, 5.349, 7.765], [10.546, 9.021, 0.817], [8.263, 9.01, 6.847], [6.293, 1.944, 8.44], [8.198, 2.399, 2.434], [8.494, 5.325, 3.666], [10.467, 2.58, 5.71], [3.304, 10.868, 7.267], [1.022, 5.298, 4.938], [5.452, 8.626, 10.29], [6.802, 4.363, 9.469], [6.245, 10.225, 8.182], [6.509, 0.255, 0.121], [1.317, 5.67, 2.266], [5.178, 2.648, 1.015], [5.626, 8.2, 7.033], [10.529, 8.863, 3.376], [2.086, 8.163, 3.604], [5.781, 5.621, 0.864], [1.031, 0.991, 8.514], [5.401, 9.05, 1.749], [7.328, 6.068, 6.474], [9.297, 6.618, 9.705], [0.016, 2.208, 0.031], [3.169, 6.609, 5.662], [7.948, 2.639, 4.945], [10.197, 10.805, 6.56], [1.18, 4.712, 10.674], [1.164, 3.049, 3.406], [4.074, 6.856, 2.241]]}}, "run_times": ["melt and quench on the learned potential PET-MAD-S 1.6, 6 runs (100 to 103 atoms): 3,661 to 7,045 s each on 4 vCPUs (AMD EPYC, Intel Xeon).", "r²SCAN+rVV10 relaxation in VASP, 6 runs (100 to 103 atoms): 209 to 573 s each on 16 vCPUs (AMD EPYC, Intel Xeon).", "r²SCAN response to a field in VASP, 4 runs (100 to 103 atoms): 958 to 2,873 s each on 16 vCPUs (AMD EPYC, Intel Xeon).", "r²SCAN+rVV10 force constants in VASP, 4 runs (100 to 103 atoms): 583 to 881 s each on 16 vCPUs (AMD EPYC).", "r²SCAN+rVV10 elastic constants in VASP, 6 runs (100 to 103 atoms): 760 to 1,417 s each on 16 vCPUs (AMD EPYC, Intel Xeon).", "HSE06 levels in VASP, 4 runs (100 to 103 atoms): 163 to 279 s each on 16 vCPUs (AMD EPYC, Intel Xeon).", "r²SCAN optical spectrum in VASP, 4 runs (100 to 103 atoms): 487 to 1,029 s each on 16 vCPUs (AMD EPYC)."]}